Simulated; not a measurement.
{"series": "added N, on bare 4H-SiC(11-20)", "what_changes": "the coverage", "about": "These values are gathered from the members' own records, and the series may have further members that aren't given here. A pair of members is compared in the methods that have both. The methods disagree on it if two put it in opposite orders, each by more than any stated margin, and it's otherwise too close to tell if one is within that margin. Signs are counted likewise. A percentage is null where the mean size is within the margin. Agreement between methods doesn't show that they're right.", "quantities": [{"quantity": "the mean energy of 1/2 N₂(g) → N(surface), in eV", "methods_and_checks": ["r²SCAN+rVV10, on the lowest structures that a search on learned potentials and DFT's relaxations found. A mean or a change counts from the starting surface. RPBE, rev-vdW-DF2 and HSE06 are single points on the r²SCAN+rVV10 structures and lattice, and of those only rev-vdW-DF2 has dispersion. The cell keeps the untreated lattice, so a modified layer can be strained. Energies have no zero-point, thermal or spin–orbit terms, and none is a barrier. Against measurements, r²SCAN+rVV10 overbound atoms on metals by a mean 12% of their bonds (28% for halogens), where RPBE erred by 5%, and its shifts of levels were off by 38%. Both missed our marks. No binding energy was checked on a semiconductor."], "members": [{"member": "1.9 per nm², or 1 for each (1×1) cell of the unreconstructed face", "note": "Back bonds broken in the cell: 5. Added atoms that lie beneath a neighbour: 0. Atoms other than H, N, O, S and halogens that lie over 1.2 Å from the starting places that they best match: 2 C (up to 4.9 Å). New bonds among the surface's own atoms: 2 C–C.", "r²SCAN+rVV10": -1.66, "RPBE": -1.1, "rev-vdW-DF2": -1.54, "HSE06": -1.39}, {"member": "3.7 per nm², or 2 for each (1×1) cell of the unreconstructed face", "note": "Back bonds broken in the cell: 10. Added atoms that lie beneath a neighbour: 0. Atoms other than H, N, O, S and halogens that lie over 1.2 Å from the starting places that they best match: 4 C (up to 4.8 Å). New bonds among the surface's own atoms: 4 C–C.", "r²SCAN+rVV10": -1.75, "RPBE": -1.18, "rev-vdW-DF2": -1.61, "HSE06": -1.49}, {"member": "7.5 per nm², or 4 for each (1×1) cell of the unreconstructed face", "note": "Back bonds broken in the cell: 14. Added atoms that lie beneath a neighbour: 0. Atoms other than H, N, O, S and halogens that lie over 1.2 Å from the starting places that they best match: 5 C (up to 4.8 Å). New bonds among the surface's own atoms: 4 C–C and 1 C–Si.", "r²SCAN+rVV10": -1.65, "RPBE": -1.16, "rev-vdW-DF2": -1.54, "HSE06": -1.45}, {"member": "14.9 per nm², or 8 for each (1×1) cell of the unreconstructed face", "note": "Back bonds broken in the cell: 24. Added atoms that lie beneath a neighbour: 4. Atoms other than H, N, O, S and halogens that lie over 1.2 Å from the starting places that they best match: 8 C (up to 3.7 Å; 6 lifted by over 1.5 Å, and at most 3.0). With so many moved, another matching of the atoms could give far fewer broken and new bonds. New bonds among the surface's own atoms: 4 C–C.", "r²SCAN+rVV10": -1.62, "RPBE": -1.15, "rev-vdW-DF2": -1.49, "HSE06": -1.43}], "agreement": {"margin": 0.03, "all methods": {"on_each_member's_sign": {"agree": 4, "disagree": 0}, "on_each_pair's_order": {"agree": 1, "disagree": 1, "too_close_to_tell": 4}}, "RPBE against r²SCAN+rVV10": {"on_each_member's_sign": {"agree": 4, "disagree": 0}, "on_each_pair's_order": {"agree": 1, "disagree": 1, "too_close_to_tell": 4}, "mean_difference": 0.522, "mean_absolute_difference_as_percent_of_the_mean_size": 31.3, "mean_absolute_difference_in_changes_between_members_as_percent_of_their_mean_size": 92.5}, "rev-vdW-DF2 against r²SCAN+rVV10": {"on_each_member's_sign": {"agree": 4, "disagree": 0}, "on_each_pair's_order": {"agree": 4, "disagree": 0, "too_close_to_tell": 2}, "mean_difference": 0.125, "mean_absolute_difference_as_percent_of_the_mean_size": 7.5, "mean_absolute_difference_in_changes_between_members_as_percent_of_their_mean_size": 25.0}, "HSE06 against r²SCAN+rVV10": {"on_each_member's_sign": {"agree": 4, "disagree": 0}, "on_each_pair's_order": {"agree": 3, "disagree": 1, "too_close_to_tell": 2}, "mean_difference": 0.23, "mean_absolute_difference_as_percent_of_the_mean_size": 13.8, "mean_absolute_difference_in_changes_between_members_as_percent_of_their_mean_size": 75.0}}}, {"quantity": "the rise of the vacuum level over the slab's inside, in eV", "methods_and_checks": ["r²SCAN+rVV10, on the lowest structures that a search on learned potentials and DFT's relaxations found. A mean or a change counts from the starting surface. RPBE, rev-vdW-DF2 and HSE06 are single points on the r²SCAN+rVV10 structures and lattice, and of those only rev-vdW-DF2 has dispersion. The cell keeps the untreated lattice, so a modified layer can be strained. Energies have no zero-point, thermal or spin–orbit terms, and none is a barrier. Against measurements, r²SCAN+rVV10 overbound atoms on metals by a mean 12% of their bonds (28% for halogens), where RPBE erred by 5%, and its shifts of levels were off by 38%. Both missed our marks. No binding energy was checked on a semiconductor. A rebuilt layer's shift of levels depends on the structure that its search ended in, which all the methods share. In 76 such layers a second search moved it by a mean 22% (0.24 eV) in r²SCAN+rVV10, and by up to 2 eV, with a change of sign. It moved 78 plain overlayers' shifts by a mean 4%, and seven of those by 0.05 to 0.5 eV."], "members": [{"member": "1.9 per nm², or 1 for each (1×1) cell of the unreconstructed face", "r²SCAN+rVV10": 0.18, "RPBE": 0.16, "rev-vdW-DF2": 0.14, "HSE06": 0.2}, {"member": "3.7 per nm², or 2 for each (1×1) cell of the unreconstructed face", "r²SCAN+rVV10": 0.37, "RPBE": 0.34, "rev-vdW-DF2": 0.3, "HSE06": 0.4}, {"member": "7.5 per nm², or 4 for each (1×1) cell of the unreconstructed face", "r²SCAN+rVV10": 0.38, "RPBE": 0.37, "rev-vdW-DF2": 0.35, "HSE06": 0.44}, {"member": "14.9 per nm², or 8 for each (1×1) cell of the unreconstructed face", "r²SCAN+rVV10": 0.83, "RPBE": 0.85, "rev-vdW-DF2": 0.79, "HSE06": 0.97}], "agreement": {"margin": 0.03, "all methods": {"on_each_member's_sign": {"agree": 4, "disagree": 0}, "on_each_pair's_order": {"agree": 5, "disagree": 0, "too_close_to_tell": 1}}, "RPBE against r²SCAN+rVV10": {"on_each_member's_sign": {"agree": 4, "disagree": 0}, "on_each_pair's_order": {"agree": 5, "disagree": 0, "too_close_to_tell": 1}, "mean_difference": -0.01, "mean_absolute_difference_as_percent_of_the_mean_size": 4.5, "mean_absolute_difference_in_changes_between_members_as_percent_of_their_mean_size": 8.2}, "rev-vdW-DF2 against r²SCAN+rVV10": {"on_each_member's_sign": {"agree": 4, "disagree": 0}, "on_each_pair's_order": {"agree": 5, "disagree": 0, "too_close_to_tell": 1}, "mean_difference": -0.045, "mean_absolute_difference_as_percent_of_the_mean_size": 10.2, "mean_absolute_difference_in_changes_between_members_as_percent_of_their_mean_size": 6.1}, "HSE06 against r²SCAN+rVV10": {"on_each_member's_sign": {"agree": 4, "disagree": 0}, "on_each_pair's_order": {"agree": 5, "disagree": 0, "too_close_to_tell": 1}, "mean_difference": 0.0625, "mean_absolute_difference_as_percent_of_the_mean_size": 14.2, "mean_absolute_difference_in_changes_between_members_as_percent_of_their_mean_size": 19.9}}}, {"quantity": "the energy to take off Si(g), in eV", "methods_and_checks": ["r²SCAN+rVV10. Each value is one local removal from the lowest structure that a search found, with ligands from within 5 Å. What stays behind was only relaxed, so a value is an upper bound, and can jump by several eV between members with the atom that was within reach and how well its hole heals. All the methods share those structures, so their agreement doesn't make such a jump a trend in etching. None has been checked against a measurement. RPBE, rev-vdW-DF2 and HSE06 are single points on the r²SCAN+rVV10 structures and lattice, and of those only rev-vdW-DF2 has dispersion. The cell keeps the untreated lattice, so a modified layer can be strained. Energies have no zero-point, thermal or spin–orbit terms, and none is a barrier."], "members": [{"member": "1.9 per nm², or 1 for each (1×1) cell of the unreconstructed face", "note": "Bonds cut: 2 C–Si and 1 Si–N.", "r²SCAN+rVV10": 8.4, "RPBE": 6.94, "rev-vdW-DF2": 7.68, "HSE06": 8.0}, {"member": "3.7 per nm², or 2 for each (1×1) cell of the unreconstructed face", "note": "Bonds cut: 3 C–Si and 1 Si–N.", "r²SCAN+rVV10": 7.71, "RPBE": 6.46, "rev-vdW-DF2": 7.19, "HSE06": 7.28}, {"member": "7.5 per nm², or 4 for each (1×1) cell of the unreconstructed face", "note": "Bonds cut: 3 C–Si and 1 Si–N.", "r²SCAN+rVV10": 8.22, "RPBE": 7.26, "rev-vdW-DF2": 8.08, "HSE06": 7.98}, {"member": "14.9 per nm², or 8 for each (1×1) cell of the unreconstructed face", "note": "Bonds cut: 3 Si–N and 1 C–Si.", "r²SCAN+rVV10": 12.36, "RPBE": 11.22, "rev-vdW-DF2": 11.96, "HSE06": 12.18}], "agreement": {"margin": 0.03, "all methods": {"on_each_member's_sign": {"agree": 4, "disagree": 0}, "on_each_pair's_order": {"agree": 5, "disagree": 1}}, "RPBE against r²SCAN+rVV10": {"on_each_member's_sign": {"agree": 4, "disagree": 0}, "on_each_pair's_order": {"agree": 5, "disagree": 1}, "mean_difference": -1.2, "mean_absolute_difference_as_percent_of_the_mean_size": 13.1, "mean_absolute_difference_in_changes_between_members_as_percent_of_their_mean_size": 11.4}, "rev-vdW-DF2 against r²SCAN+rVV10": {"on_each_member's_sign": {"agree": 4, "disagree": 0}, "on_each_pair's_order": {"agree": 5, "disagree": 1}, "mean_difference": -0.445, "mean_absolute_difference_as_percent_of_the_mean_size": 4.9, "mean_absolute_difference_in_changes_between_members_as_percent_of_their_mean_size": 13.2}, "HSE06 against r²SCAN+rVV10": {"on_each_member's_sign": {"agree": 4, "disagree": 0}, "on_each_pair's_order": {"agree": 5, "disagree": 0, "too_close_to_tell": 1}, "mean_difference": -0.312, "mean_absolute_difference_as_percent_of_the_mean_size": 3.4, "mean_absolute_difference_in_changes_between_members_as_percent_of_their_mean_size": 6.4}}}]}